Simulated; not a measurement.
{"formula": "La2Sc2O5", "space_group": "Imma", "property": "electric field gradients and quadrupole couplings", "method": {"name": "r²SCAN", "program": "dft", "known_error": "In our tests on 74 crystals, 83 quadrupole couplings of various elements lay typically 10% from the measured ones, and within 25% four times in five, though small ones can be far off."}, "notes": ["The gradients are for atoms at rest. Vzz is the tensor's principal value of largest size. A coupling is the size of eQVzz/h, for the isotope's tabulated quadrupole moment Q (Stone, IAEA, INDC(NDS)-0833, 2021). A site's number counts its element's sites in the structure's order."], "caution": "Some of these results are doubtful; see the notes after them.", "structure": {"cell": {"a": 5.679, "b": 16.075, "c": 5.738}, "sites": [["La", "8h", 0, 0.1278, 0.4915], ["Sc", "4a", 0, 0, 0], ["Sc", "4e", 0, 0.25, 0.9809], ["O", "4c", 0.25, 0.25, 0.25], ["O", "8g", 0.25, 0.0313, 0.25], ["O", "8h", 0, 0.1257, 0.9067]], "relaxed_in": "r²SCAN", "starting_structure": "a calculated one from the Alexandria database"}, "values": {"sites": {"La": {"Vzz_1e21_V_per_m2": -20.6, "asymmetry": 0.24, "isotope": "139La", "quadrupole_coupling_size_MHz": 103, "highest_NQR_line_MHz": 21.9}, "Sc1": {"Vzz_1e21_V_per_m2": -1.98, "asymmetry": 0.27, "Vzz_axis": "at 47° to its shortest bond (to O)", "isotope": "45Sc", "quadrupole_coupling_size_MHz": 10.5, "highest_NQR_line_MHz": 2.24}, "Sc2": {"Vzz_1e21_V_per_m2": 3.99, "asymmetry": 0.91, "Vzz_axis": "along a", "isotope": "45Sc", "quadrupole_coupling_size_MHz": 21.2, "highest_NQR_line_MHz": 4.14}, "O1": {"Vzz_1e21_V_per_m2": -2.69, "asymmetry": 0.45, "isotope": "17O", "quadrupole_coupling_size_MHz": 1.66, "highest_NQR_line_MHz": 0.481}, "O2": {"Vzz_1e21_V_per_m2": -2.43, "asymmetry": 0.0, "isotope": "17O", "quadrupole_coupling_size_MHz": 1.5, "highest_NQR_line_MHz": 0.451}, "O3": {"Vzz_1e21_V_per_m2": 2.52, "asymmetry": 0.59, "isotope": "17O", "quadrupole_coupling_size_MHz": 1.56, "highest_NQR_line_MHz": 0.441}}}, "ground_state": {"method": "r²SCAN", "program": "dft", "energy_above_hull_meV_per_atom": 88, "magnetic_order": "none"}, "notes_on_the_results": {"notes": ["At La, O1, O2 and O3, a coarser mesh of k-points may change the gradient by up to a quarter, or by 0.04 × 10²¹ V/m² where it is small.", "Where the asymmetry is near 1, Vzz's sign and axis say little.", "The remaining notes are on the crystal's structure and ground state.", "The ground state's bands, in r²SCAN, touch or overlap only slightly, and that functional can close a real gap."]}, "run_times": {"this_property": ["r²SCAN single point with electric field gradients, 2 runs (18 atoms): 14 s (432 k-points) and 23 s (768 k-points) on 16 vCPUs (AMD EPYC)."]}}